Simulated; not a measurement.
{"formula": "LaAu3Zn2", "space_group": "Cmcm", "property": "plasma frequency and Fermi velocity", "method": {"name": "r²SCAN", "program": "The DFT code and BoltzTraP2 26.3.1", "known_error": "In our tests on 28 metals, its plasma frequencies missed the measured ones by 13% in the median and were mostly too high, most of all in the magnets Fe and FeSn, at 1.7 and 2.6 times the measured."}, "notes": ["BoltzTraP2 interpolated the bands from 2592 irreducible k-points. The sums over the Fermi surface are at 300 K, without spin–orbit coupling. The plasma frequency is Drude's, unscreened. All electrons are taken to have one mean free path λ, which isn't calculated. Correlations that make electrons heavier are left out."], "values": {"plasma_frequency_eV": 3.68, "rms_fermi_velocity_1e5_m_per_s": 5.32, "resistivity_times_mean_free_path_1e-16_ohm_m2": 22.0, "lowest_plasma_frequency_eV": 3.44, "highest_plasma_frequency_eV": 3.94, "resistivity_times_mean_free_path_along_best_axis_1e-16_ohm_m2": 19.9, "resistivity_times_mean_free_path_along_worst_axis_1e-16_ohm_m2": 25.5}, "structure": {"cell": {"a": 10.279, "b": 8.799, "c": 5.369}, "sites": [["La", "4c", 0, 0.1923, 0.25], ["Au", "4c", 0, 0.5529, 0.25], ["Au", "8g", 0.1769, 0.786, 0.25], ["Zn", "8e", 0.2803, 0, 0]], "relaxed_in": "r²SCAN", "starting_structure": "a calculated one from the Alexandria database"}, "ground_state": {"method": "r²SCAN", "program": "dft", "energy_above_hull_meV_per_atom": 33, "magnetic_order": "none"}, "notes_on_the_results": {"notes": ["The plasma frequency is 3.94 eV along b, 3.66 along c and 3.44 along a, with a root mean square of 3.68. On their own k-mesh, these sums have 0.37 states per eV and atom at the Fermi level.", "The resistivity times λ is 19.9 × 10⁻¹⁶ Ω m² along b, 21.3 along c and 25.5 along a, with a harmonic mean of 22.0."]}, "run_times": {"this_property": ["r²SCAN single point with band energies, 11 runs (12 atoms, 192 k-points): from 12 s (bands at 64 k-points) to 47 s (bands at 1,015 k-points) on 16 vCPUs (AMD EPYC), summing to 5.7 min.", "BoltzTraP2, band interpolation and Boltzmann transport, 5 runs (12 atoms, 6 bands): from 4 s (64 irreducible k-points) to 41 s (2,592 irreducible k-points) on 4 vCPUs (AMD EPYC), summing to 65 s.", "Together these used 96 vCPU-minutes."]}}